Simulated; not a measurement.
{"formula": "C21H12", "space_group": "R3c", "property": "band gap", "method": {"name": "HSE06, without phonons or spin–orbit coupling, but for the values that name the coupling", "program": "dft", "known_error": ""}, "notes": ["HSE06's band edges were sought on its k-mesh, at points where the ground state's bands lie at or near their edges, and where its own levels pointed to a narrower gap. So a place that symmetry doesn't fix is usually taken from those bands, and is only rough.", "Coordinates of k are in the reciprocal axes of the conventional cell."], "structure": {"cell": {"a": 16.435, "c": 7.479}, "sites": [["C", "18b", 0.0098, 0.2037, 0], ["C", "18b", 0.0401, 0.223, 0.5275], ["C", "18b", 0.0449, 0.0984, 0.3787], ["C", "18b", 0.0916, 0.1857, 0.9619], ["C", "18b", 0.0985, 0.0464, 0.8787], ["C", "18b", 0.1638, 0.4371, 0.1937], ["C", "18b", 0.1853, 0.0778, 0.9609], ["H", "18b", 0.0102, 0.2243, 0.1393], ["H", "18b", 0.0137, 0.2605, 0.9165], ["H", "18b", 0.0442, 0.4506, 0.266], ["H", "18b", 0.1351, 0.371, 0.2658]], "relaxed_in": "r²SCAN+rVV10", "starting_structure": "a measured one from the Crystallography Open Database"}, "values": {"band_gap_eV": 3.6, "gap_type": "direct", "valence_top_at": "near k = (0.25, 0.25, 0)", "conduction_bottom_at": "near k = (0.25, 0.25, 0)", "least_direct_gap_eV": 3.6, "band_gap_with_spin_orbit_eV": 3.6}, "ground_state": {"method": "r²SCAN+rVV10", "program": "dft", "energy_above_hull_meV_per_atom": 208, "band_gap_eV": 2.99, "magnetic_order": "none"}, "notes_on_the_results": {"notes": ["The valence bands are as high at the zone-boundary point k = (0.5, 0.5, 0), to within 0.01 eV.", "Spin–orbit coupling doesn't change the gap in r²SCAN on this structure, and so is taken not to change HSE06's."]}, "run_times": {"this_property": ["HSE06 single point with band energies (66 atoms, 3×3×3 k-mesh, bands at 4 k-points): 54 s on 16 vCPUs (AMD EPYC).", "r²SCAN single point, 2 runs (66 atoms): 12 s (80 k-points) and 19 s (3×3×3 k-mesh) on 16 vCPUs.", "r²SCAN single point with band energies, 2 runs (66 atoms, 3×3×3 k-mesh): 13 s (bands at 28 k-points) and 15 s (bands at 18 k-points) on 16 vCPUs (AMD EPYC).", "r²SCAN+SOC single point with band energies (66 atoms, 3×3×3 k-mesh, with a search for the band edges over many further k-points): 2.6 min on 16 vCPUs (Intel Xeon).", "Together these used 71 vCPU-minutes.", "Of these, the runs added for a study of the band edges with spin–orbit coupling (methods run: r²SCAN, r²SCAN+SOC) used 57 vCPU-minutes.", "A calculation may also rest on runs that weren't added for it."]}}